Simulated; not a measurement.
{"formula": "In3S4", "space_group": "Fd-3m", "property": "phonon spectrum", "method": {"name": "harmonic phonons by finite displacements in r²SCAN", "program": "The DFT code for the forces and phonopy 4.13 for the interpolation, with our own scripts for the force constants and sums", "known_error": "In our tests on crystals that r²SCAN makes metals without moments, the entropy at 298 K was typically 2% from the measured one and at worst 13% too low (13 crystals), the highest optical frequency at Γ, without any longitudinal shift, typically 4% and at worst 14% (14), and the zone's boundary wasn't tested."}, "notes": ["The force constants are from frozen waves at 3 distinct wavevectors, on a superlattice that is at least 15 Å across.", "The electrons are smeared by 0.15 eV, which weakens any anomaly that comes from the Fermi surface.", "The sums over the modes are given whether or not the crystal survives to each temperature, and leave out anharmonicity, thermal expansion and the electrons' part.", "The k-points can move a metal's low modes far: in our tests a denser mesh raised one by half in one metal, and made a large imaginary one real in another.", "An instability that the Fermi surface causes between the calculated wavevectors could be missed, as could a weak one to a uniform strain.", "The Debye temperature is that of a Debye spectrum with the same mean frequency, and can lie far from the usual one, which rests on the sound waves.", "The dispersion's lines are in the reciprocal axes of the conventional cell, and run from Γ up to the wave that doubles the primitive cell. A point with * is interpolated, which is least sure for the lowest branches, and can make a real mode imaginary.", "The remaining notes are on the crystal's structure and ground state.", "A real form can lie above another if it is made at high pressure or temperature. DFT can also misrank two forms, as r²SCAN puts rutile above anatase, and hcp Co above bcc."], "caution": "The crystal's structure or ground state is in some doubt; see the notes after the results.", "structure": {"origin_choice": 2, "cell": {"a": 11.052}, "sites": [["In", "8a", 0.125, 0.125, 0.125], ["In", "16d", 0.5, 0.5, 0.5], ["S", "32e", 0.2585, 0.2585, 0.2585]], "relaxed_in": "r²SCAN", "starting_structure": "a calculated one from the Materials Project"}, "values": {"has_imaginary_modes": false, "highest_frequency_cm-1": 298, "optical_frequencies_at_gamma_cm-1": [50, 50, 50, 64, 64, 64, 74, 74, 90, 90, 90, 150, 164, 164, 164, 164, 164, 166, 166, 166, 187, 187, 187, 204, 204, 204, 220, 220, 220, 240, 240, 245, 263, 263, 263, 274, 274, 274, 292], "frequencies_at_zone_boundary_cm-1": {"X": [32, 32, 44, 44, 64, 64, 65, 65, 77, 77, 91, 91, 110, 110, 133, 133, 136, 136, 140, 140, 170, 170, 177, 177, 180, 180, 184, 184, 202, 202, 212, 212, 212, 212, 223, 223, 254, 254, 266, 266, 291, 291], "L": [32, 32, 47, 47, 47, 62, 66, 66, 72, 72, 83, 104, 110, 119, 119, 142, 142, 145, 145, 152, 165, 180, 192, 192, 192, 192, 198, 198, 198, 198, 209, 209, 211, 223, 223, 227, 258, 258, 268, 268, 276, 298]}, "dispersion_cm-1": {"(ζ, 0, 0)": {"ζ = 0": [0, 0, 0, 50, 50, 50, 64, 64, 64, 74, 74, 90, 90, 90, 150, 164, 164, 164, 164, 164, 166, 166, 166, 187, 187, 187, 204, 204, 204, 220, 220, 220, 240, 240, 245, 263, 263, 263, 274, 274, 274, 292], "ζ = 1/2*": [20, 20, 48, 48, 51, 56, 64, 70, 70, 72, 73, 96, 97, 97, 147, 153, 154, 154, 162, 167, 167, 167, 167, 194, 194, 194, 194, 195, 196, 201, 210, 218, 218, 222, 226, 235, 261, 261, 269, 269, 284, 297], "ζ = 1": [32, 32, 44, 44, 64, 64, 65, 65, 77, 77, 91, 91, 110, 110, 133, 133, 136, 136, 140, 140, 170, 170, 177, 177, 180, 180, 184, 184, 202, 202, 212, 212, 212, 212, 223, 223, 254, 254, 266, 266, 291, 291]}, "(ζ, ζ, 0)": {"ζ = 0": [0, 0, 0, 50, 50, 50, 64, 64, 64, 74, 74, 90, 90, 90, 150, 164, 164, 164, 164, 164, 166, 166, 166, 187, 187, 187, 204, 204, 204, 220, 220, 220, 240, 240, 245, 263, 263, 263, 274, 274, 274, 292], "ζ = 1/2*": [31, 33, 47, 47, 49, 58, 64, 67, 71, 72, 89, 91, 107, 118, 132, 135, 143, 148, 155, 165, 167, 169, 175, 181, 189, 192, 196, 199, 204, 204, 207, 210, 211, 222, 225, 227, 255, 258, 259, 269, 286, 297], "ζ = 1": [32, 32, 44, 44, 64, 64, 65, 65, 77, 77, 91, 91, 110, 110, 133, 133, 136, 136, 140, 140, 170, 170, 177, 177, 180, 180, 184, 184, 202, 202, 212, 212, 212, 212, 223, 223, 254, 254, 266, 266, 291, 291]}, "(ζ, ζ, ζ)": {"ζ = 0": [0, 0, 0, 50, 50, 50, 64, 64, 64, 74, 74, 90, 90, 90, 150, 164, 164, 164, 164, 164, 166, 166, 166, 187, 187, 187, 204, 204, 204, 220, 220, 220, 240, 240, 245, 263, 263, 263, 274, 274, 274, 292], "ζ = 1/4*": [21, 21, 44, 48, 49, 49, 67, 67, 71, 71, 73, 83, 102, 102, 144, 151, 151, 159, 159, 160, 171, 177, 177, 186, 192, 192, 199, 201, 201, 210, 215, 217, 217, 233, 233, 239, 260, 260, 271, 271, 277, 298], "ζ = 1/2": [32, 32, 47, 47, 47, 62, 66, 66, 72, 72, 83, 104, 110, 119, 119, 142, 142, 145, 145, 152, 165, 180, 192, 192, 192, 192, 198, 198, 198, 198, 209, 209, 211, 223, 223, 227, 258, 258, 268, 268, 276, 298]}}, "density_of_states": {"bin_width_cm-1": 20, "percent_of_modes": [0, 4, 9, 10, 4, 5, 4, 9, 9, 11, 14, 5, 5, 5, 4]}, "mean_frequency_cm-1": 157, "mean_frequency_by_element_cm-1": {"In": 104, "S": 198}, "debye_temperature_of_the_mean_frequency_K": 302, "widest_gap_cm-1": 0, "zero_point_energy_meV_per_atom": 29.3, "vibrational_free_energy_meV_per_atom": {"50 K": 28, "100 K": 23, "200 K": 2, "298 K": -31, "600 K": -175, "1000 K": -424}, "vibrational_entropy_J_per_K_mol_atoms": {"50 K": 5.3, "100 K": 13.8, "200 K": 27.4, "298 K": 36.5, "600 K": 53.4, "1000 K": 66.0}, "isochoric_heat_capacity_J_per_K_mol_atoms": {"50 K": 8.3, "100 K": 16.3, "200 K": 22.0, "298 K": 23.6, "600 K": 24.6, "1000 K": 24.8}, "isochoric_specific_heat_at_298_K_J_per_g_K": 0.349, "mean_on_site_force_constant_N_per_m": {"In": 96, "S": 80}, "rms_displacement_along_one_axis_at_298_K_Å": {"In": 0.131, "S": 0.127}, "rms_displacement_along_one_axis_at_0_K_Å": {"In": 0.045, "S": 0.057}}, "ground_state": {"method": "r²SCAN", "program": "dft", "energy_above_hull_meV_per_atom": 74, "magnetic_order": "none"}, "notes_on_the_results": {"notes": ["The zone's boundary is listed only where a wave doubles the cell. The softest mode there has 78% of its kinetic energy on In and 22% on S. In moves furthest.", "The spectrum has no gap wider than 6 cm⁻¹.", "The remaining notes are on the crystal's structure and ground state.", "Another structure of this formula, one from Alexandria in space group R-3m, lies 17 meV per atom below the crystal."]}, "run_times": {"this_property": ["r²SCAN single point (14 atoms, 8×8×8 k-mesh): 21 s on 4 vCPUs (AMD EPYC).", "r²SCAN single point, 14 runs: from 52 s (14 atoms, 8×8×8 k-mesh) to 2.5 min (28 atoms, 256 k-points) on 16 vCPUs (AMD EPYC), summing to 26 min.", "phonopy, phonon spectrum and thermal properties from given force constants (14 atoms): 2 s on 4 vCPUs (AMD EPYC).", "phonopy, phonon density of states from given force constants (14 atoms): 2 s on 4 vCPUs (AMD EPYC).", "phonopy, phonon dispersion from given force constants (14 atoms): 2 s on 4 vCPUs (AMD EPYC).", "Together these used 7.0 vCPU-hours."]}}